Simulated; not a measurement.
{"formula": "Hg3In2Se5S", "space_group": "R3", "property": "electric field gradients and quadrupole couplings", "method": {"name": "r²SCAN+rVV10", "program": "dft", "known_error": "These runs use's own PAW data, which differ from the ground state's."}, "notes": ["The gradients are for atoms at rest. Vzz is the tensor's principal value of largest size. A coupling is the size of eQVzz/h, for the isotope's tabulated quadrupole moment Q (Stone, IAEA, INDC(NDS)-0833, 2021). A site's number counts its element's sites in the structure's order.", "Spin–orbit coupling is left out, which can move the gradients at and beside Hg and In. In our tests it moved some heavy elements' by next to nothing, and Bi's in Bi₂Se₃ by over half.", "We haven't compared a gradient at Hg with measurement, so the known error doesn't cover it.", "The remaining notes are on the crystal's structure and ground state.", "Without spin–orbit coupling, a narrow gap in r²SCAN+rVV10 of a compound of Sb, Te, Hg or Tl can be too wide as well as too narrow."], "values": {"sites": {"Hg": {"Vzz_1e21_V_per_m2": -18.3, "asymmetry": 0.41, "Vzz_axis": "at 13° to its shortest bond (to Se)", "isotope": "201Hg", "quadrupole_coupling_size_MHz": 171, "highest_NQR_line_MHz": 87.8}, "In1": {"Vzz_1e21_V_per_m2": -1.22, "asymmetry": 0.0, "isotope": "115In", "quadrupole_coupling_size_MHz": 22.7, "highest_NQR_line_MHz": 3.79}, "In2": {"Vzz_1e21_V_per_m2": -0.41, "asymmetry": 0.0, "isotope": "115In", "quadrupole_coupling_size_MHz": 7.64, "highest_NQR_line_MHz": 1.27}, "Se1": {"Vzz_1e21_V_per_m2": -2.02, "asymmetry": 0.0}, "Se2": {"Vzz_1e21_V_per_m2": 9.31, "asymmetry": 0.0}, "Se3": {"Vzz_1e21_V_per_m2": -14.9, "asymmetry": 0.4}, "S": {"Vzz_1e21_V_per_m2": 5.04, "asymmetry": 0.0, "isotope": "33S", "quadrupole_coupling_size_MHz": 8.46, "highest_NQR_line_MHz": 4.23}}}, "structure": {"cell": {"a": 7.231, "c": 20.436}, "sites": [["Hg", "9b", 0.0098, 0.3073, 0], ["In", "3a", 0, 0, 0.5008], ["In", "3a", 0, 0, 0.8341], ["Se", "3a", 0, 0, 0.0664], ["Se", "3a", 0, 0, 0.7076], ["Se", "9b", -0.0007, 0.3083, 0.2053], ["S", "3a", 0, 0, 0.3788]], "relaxed_in": "r²SCAN+rVV10", "starting_structure": "a calculated one, made by putting other elements into a structure from the Materials Project or the Crystallography Open Database and relaxing it with the learned potential PET-OMat"}, "ground_state": {"method": "r²SCAN+rVV10", "program": "dft", "energy_above_hull_meV_per_atom": 34, "magnetic_order": "none"}, "run_times": {"this_property": ["r²SCAN+rVV10 single point with electric field gradients (11 atoms, 5×5×5 k-mesh): 56 s on 4 vCPUs (Intel Xeon)."]}}